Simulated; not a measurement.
{"subject": "Diffusion of one Ru adatom on two layers of pseudomorphic Ir on Rh(111)", "series": ["Adatoms on two layers of pseudomorphic Ir on Rh(111), in which the adatom changes", "Ru adatoms on Rh(111), with a pseudomorphic cap beneath them, in which the cap changes"], "substrate": "The cell has Ir₃₂Rh₄₈ and one adatom, in 10.69 × 10.69 Å at 60°, and is 24.1 Å high. It was cut from the fcc crystal (a = 3.780 Å in PBEsol), with close-packed rows along x, and its lowest 32 atoms are held. The added element's arrangement is a chosen model, begun on the sites that continue the metal's own stacking, and wasn't compared with others, such as mixed, clustered or misfitted ones. The clean slab was relaxed in each semilocal method, also from one random shake, which found nothing lower by over 0.02 eV. No other reconstruction was tried, whatever the real face does.", "method": {"PBEsol": "Plane-wave PAW in the DFT code, with a cutoff of 420 eV (the middle of a smooth one), 3 × 3 k-points centred on Γ, Gaussian smearing of 0.15 eV extrapolated to zero, and a dipole correction. Spin is collinear, with a free moment. Each site and saddle is converged to 0.03 eV/Å on DFT's own forces, and each saddle's DFT curvature along its path is negative or nearly zero, unless a doubt says otherwise. Forces had an SCF tolerance of 1e-6 eV an atom, which is looser than the default. Each energy had the default, and the program's search for lower electronic states. In a magnetic slab that search keeps the order of the slab's moments.", "r²SCAN+rVV10": "Converged in the same way at its own lattice constant (+0.2%), with a cutoff of 570 eV. Its points began at PBEsol's, and it had no search of its own for other sites or paths.", "RPBE": "Converged in the same way at its own lattice constant (+1.9%), with a cutoff of 420 eV. Its points began at PBEsol's, and it had no search of its own for other sites or paths.", "search": "The learned potential PET-MAD-S v1.6.0, corrected to this case's 13 PBEsol points, proposed the structures. From 6 unlike places it found 2 sites and traced 2 paths between sites, and 4 exchanges with one surface atom, of which DFT followed the lowest if it came within about 0.6 eV of the hops. Every energy here is DFT's, but which sites a saddle joins, and the stability of each point in other directions, rest on that corrected potential. An exchange that DFT didn't follow can still end far below the adatom's lowest site.", "left_out": "The energies have no zero-point or thermal part, and no spin–orbit coupling. The cell is neutral, and the surface has no defects but those named."}, "known_errors": ["No measurement on a strained, capped, alloyed or partly covered metal was compared. Against 87 measured barriers on flat faces, mostly of metals, r²SCAN+rVV10's median error is 26% (0.08 eV), more often too high than too low, which misses our mark of 20%. Between cases that share an adatom or a substrate and differ by over 0.1 eV, it has the right order in 169 of 186 pairs, with a mean error of 47% of the mean difference. The measurements have errors too, and those of different laboratories sometimes differ severalfold. On the 67 that all three have, the median errors are 25% in r²SCAN+rVV10, 26% in PBEsol and 19% in RPBE.", "Against 26 measured adsorption energies of metal atoms, nearly all on metals, r²SCAN+rVV10's median error is 26% (0.53 eV; always guessing the measured median gives 15%), and it binds too strongly in 21. That misses our mark of 10%.", "A harder search from other starts, begun on another potential, was made for 24 random cases of this sort. It changed none of 31 barriers by over 0.03 eV, and 2 more had a value in only one of the searches. Rearranged structures are only met by chance, and it met one over 0.1 eV below the usual search's lowest in 1 of those cases. In one its lowest site was 1.6 eV (20%) higher.", "In 15 random cases on flat metals, two more layers with a finer k-mesh and more vacuum changed barriers by a mean of 0.01 eV (2% of their mean size) and at most 0.03 eV, and adsorption energies by a mean of 0.04 eV (1% or less of their mean size) and at most 0.14 eV. In 1 case the larger cell gave no barrier. In one more the two cells' lowest sites were unlike structures, 2.8 eV apart.", "In 11 random cases on flat metals, a wider cell changed barriers by a mean of 0.01 eV (3% of their mean size) and at most 0.07 eV, and adsorption energies by a mean of 0.04 eV (1% of their mean size) and at most 0.11 eV. In one more the two cells' lowest sites were unlike structures, 1.1 eV apart."], "meanings": "An adsorption energy is from the clean slab and the free atom, and is negative where the atom binds. A barrier for hopping is the highest saddle on the lowest route that was found from the adatom's lowest site to a copy of it, less that site's energy. A structure counts as rearranged, and not as a site, if an atom of the slab has left its place, or if the adatom lies over 2 Å below where it would touch the slab from above (by covalent radii).", "doubts": ["Some of these results are doubtful; see the notes after them."], "energies_eV": {"barrier for hopping, in the easiest direction": {"PBEsol": 0.293, "r²SCAN+rVV10": 0.226, "RPBE": 0.26}, "adsorption energy": {"PBEsol": -5.704, "r²SCAN+rVV10": -5.008, "RPBE": -4.414}}, "agreement_between_methods": ["The barrier for hopping spans 0.067 eV among these 3 methods, or 26% of their mean size.", "The adsorption energy spans 1.290 eV among these 3 methods, or 26% of their mean size.", "They agree on the sign of each energy that more than one of them gives."], "rates_per_second": {"about": "At 25, 100, 250 and 400 °C, for crossing one copy of that saddle from the site that its barrier counts from, by transition-state theory with no tunnelling or recrossing. Every method takes PBEsol's prefactors, which treat the adatom alone, on a held slab, as a quantum harmonic oscillator. The prefactors haven't been checked against measurements, and an error of 0.1 eV in a barrier changes a rate 49-fold at 25 °C and 5.6-fold at 400 °C.", "hopping, in the easiest direction": {"prefactor": "2.7e12, 2.7e12, 2.7e12, 2.7e12 (from vibrations of 3.3, 3.3 and 6.0 THz at the site, and 3.9 and 6.4 THz across the saddle)", "PBEsol": "3.0e7, 2.9e8, 4.0e9, 1.7e10", "r²SCAN+rVV10": "4.0e8, 2.4e9, 1.8e10, 5.4e10", "RPBE": "1.1e8, 8.2e8, 8.3e9, 3.0e10", "fastest_over_slowest": "14, 8, 4.4, 3.2"}}, "routes_in_PBEsol": {"barrier for hopping, in the easiest direction": "Routes of this height span the whole plane. On the corrected potential one of them has 2 moves, of 1.5 and 1.5 Å, and advances by (-1.3, 2.3) Å."}, "sites_and_saddles_in_PBEsol": {"lowest site": {"place": "an hcp hollow (above an atom of the second layer)", "nearest_neighbours_A": "3 Ir at 2.42", "height_over_the_clean_slab's_outermost_atom_A": 1.85, "most_displaced_atom_of_the_slab": "Ir, by 0.11 Å", "adatom's_Bader_charge_e": 0.25, "adatom's_Hirshfeld_moment_muB": 1.26, "cell's_moment_muB": 1.65, "change_in_the_work_function_eV": -0.74, "atoms_around_the_adatom_A": "Ru 0.00 0.00 0.00; Ir 0.00 -1.63 -1.78; Ir -1.41 0.81 -1.78; Ir 1.41 0.81 -1.78; Ir 2.69 -1.55 -1.85; Ir 0.00 3.11 -1.85; Ir -2.69 -1.55 -1.85; Ir 0.00 0.00 -4.02"}, "saddle of the hop": {"energy_over_the_lowest_site_eV": 0.293, "place": "a bridge", "nearest_neighbours_A": "2 Ir at 2.37", "height_over_the_clean_slab's_outermost_atom_A": 1.93, "most_displaced_atom_of_the_slab": "Ir, by 0.10 Å", "adatom's_Bader_charge_e": 0.27, "adatom's_Hirshfeld_moment_muB": 1.71, "cell's_moment_muB": 2.18, "change_in_the_work_function_eV": -0.76, "adatom's_rough_share_of_the_motion_along_the_path": 0.94, "atoms_around_the_adatom_A": "Ru 0.00 0.00 0.00; Ir -0.67 1.26 -1.89; Ir 0.76 -1.21 -1.89; Ir -1.93 -1.11 -1.85; Ir 2.05 1.18 -1.87; Ir -3.31 1.20 -1.92; Ir -0.62 -3.47 -1.92; Ir 0.73 3.53 -1.93; Ir 3.42 -1.13 -1.93; Ir 0.73 0.42 -4.11"}, "other site 1": {"energy_over_the_lowest_site_eV": 0.108, "place": "an fcc hollow (above no atom of the second layer)", "nearest_neighbours_A": "3 Ir at 2.43", "height_over_the_clean_slab's_outermost_atom_A": 1.93, "most_displaced_atom_of_the_slab": "Ir, by 0.12 Å", "adatom's_Bader_charge_e": 0.26, "adatom's_Hirshfeld_moment_muB": 1.49, "cell's_moment_muB": 1.88, "change_in_the_work_function_eV": -0.76, "atoms_around_the_adatom_A": "Ru 0.00 0.00 0.00; Ir 1.39 -0.80 -1.83; Ir 0.00 1.60 -1.83; Ir -1.39 -0.80 -1.83; Ir 2.69 1.55 -1.92; Ir 0.00 -3.11 -1.92; Ir -2.69 1.55 -1.92"}}, "clean_surface": {"work_function_eV": {"PBEsol": 5.63, "r²SCAN+rVV10": 5.64, "RPBE": 5.35}, "top_layer's_d_band_centre_from_the_Fermi_level_eV": {"PBEsol": {"Ir": -2.35}}, "largest_Hirshfeld_moment_of_an_atom_muB": {"PBEsol": 0.0, "r²SCAN+rVV10": 0.39, "RPBE": 0.0}}, "free_atom": {"moment_muB": {"PBEsol": 4.0, "r²SCAN+rVV10": 4.0, "RPBE": 4.0}}, "notes_on_the_results": {"doubts": ["For the lowest site, saddle of the hop, other site 1 and clean slab, the program warned in r²SCAN+rVV10 that it couldn't confirm the electronic state as the lowest.", "The methods give the adatom unlike spins at its lowest site, with 1.3 μB in PBEsol, 2.3 μB in r²SCAN+rVV10 and 1.7 μB in RPBE.", "The clean slab is magnetic in r²SCAN+rVV10 (up to 0.39 μB on an atom), but not in PBEsol and RPBE. That magnetism may be an error of the functional, which its values then carry."]}, "run_times": ["r²SCAN+rVV10 relaxation of a bulk metal in the DFT code (1 atoms): 9 s on 8 vCPUs (AMD EPYC).", "r²SCAN+rVV10 relaxation of a clean slab (80 atoms): 1,915 s on 16 vCPUs (AMD EPYC).", "PBEsol relaxation of a bulk metal in the DFT code (1 atoms): 8 s on 8 vCPUs (AMD EPYC).", "PBEsol relaxation of a clean slab, 2 runs (80 atoms): 46 to 358 s each on 16 vCPUs (AMD EPYC, Intel Xeon).", "search for sites and paths on the learned potential PET-MAD-S v1.6.0 (81 atoms): 294 s on 8 vCPUs (AMD EPYC).", "PBEsol single points that steer the search in the DFT code, 3 runs (81 atoms): 94 to 172 s each on 16 vCPUs (AMD EPYC).", "search for sites and paths on the learned potential PET-MAD-S v1.6.0, corrected to the DFT points so far, 3 runs (81 atoms): 144 to 218 s each on 8 vCPUs (AMD EPYC, Intel Xeon).", "PBEsol points that settle a minimum, and its search for lower states, in the DFT code, 2 runs (81 atoms): 279 to 476 s each on 16 vCPUs (AMD EPYC).", "PBEsol points that settle a saddle, and its search for lower states, in the DFT code (81 atoms): 623 s on 16 vCPUs (Intel Xeon).", "PBEsol single point of a clean slab, with the search for lower states, in the DFT code (80 atoms): 553 s on 16 vCPUs (Intel Xeon).", "PBEsol states of a free atom in the DFT code (1 atoms): 14 s on 8 vCPUs (AMD EPYC).", "PBEsol single points for the adatom's vibrations in the DFT code, 2 runs (81 atoms): 503 to 775 s each on 16 vCPUs (AMD EPYC, Intel Xeon 6975P-C).", "r²SCAN+rVV10 single point of a clean slab, with the search for lower states, in the DFT code (80 atoms): 1,744 s on 16 vCPUs (AMD EPYC).", "r²SCAN+rVV10 states of a free atom in the DFT code (1 atoms): 60 s on 8 vCPUs (AMD EPYC).", "r²SCAN+rVV10 points that settle a minimum, and its search for lower states, in the DFT code, 2 runs (81 atoms): 1,497 to 1,805 s each on 16 vCPUs (AMD EPYC 9R45, Intel Xeon).", "r²SCAN+rVV10 points that settle a saddle, and its search for lower states, in the DFT code (81 atoms): 2,944 s on 16 vCPUs (Intel Xeon 6975P-C).", "RPBE relaxation of a bulk metal in the DFT code (1 atoms): 8 s on 8 vCPUs (AMD EPYC).", "RPBE relaxation of a clean slab, 2 runs (80 atoms): 90 to 567 s each on 16 vCPUs (AMD EPYC).", "RPBE single point of a clean slab, with the search for lower states, in the DFT code (80 atoms): 728 s on 16 vCPUs (Intel Xeon).", "RPBE states of a free atom in the DFT code (1 atoms): 16 s on 8 vCPUs (AMD EPYC).", "RPBE points that settle a minimum, and its search for lower states, in the DFT code, 2 runs (81 atoms): 413 to 789 s each on 16 vCPUs (AMD EPYC, Intel Xeon).", "RPBE points that settle a saddle, and its search for lower states, in the DFT code (81 atoms): 970 s on 16 vCPUs (AMD EPYC 9755)."]}